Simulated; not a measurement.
{"formula": "Mn3Cr3Se8", "space_group": "R-3m", "property": "band gap", "method": {"name": "HSE06, without phonons or spin–orbit coupling", "program": "dft", "known_error": "In our tests HSE06 and r²SCAN disagreed on which magnets are half-metals, as on Co₂MnSi and Co₂FeSi, and we have no test of one spin's gap against measurement."}, "notes": ["HSE06 exaggerates a metal's splitting of the spins, and can make a half-metal of one that really has no such gap, or no moments.", "The calculation keeps the crystal's symmetry, so it could miss a gap that needs orbitals or charges to order, or atoms to pair.", "The remaining notes are on the crystal's structure and ground state.", "Without a U, r²SCAN can turn an insulating sulfide or selenide with moments into a metal, as r²SCAN did GaV₄S₈ in our tests, though most such metals had no gap in HSE06 either.", "r²SCAN can give a metal moments that are too large, or that the real one lacks, and can choose the wrong order."], "caution": "The crystal's structure or ground state is in some doubt; see the notes after the results.", "values": {"band_gap_eV": 0.0, "gap_of_one_spin_eV": 2.95}, "structure": {"cell": {"a": 7.555, "c": 18.559}, "sites": [["Mn", "3a", 0, 0, 0], ["Mn", "6c", 0, 0, 0.3752], ["Cr", "9d", 0.5, 0, 0.5], ["Se", "6c", 0, 0, 0.2394], ["Se", "18h", 0.1539, 0.8461, 0.0883]], "relaxed_in": "r²SCAN", "starting_structure": "a calculated one from the Alexandria database"}, "ground_state": {"method": "r²SCAN", "program": "dft", "energy_above_hull_meV_per_atom": 13, "band_gap_eV": 0.0, "magnetic_order": "ferromagnetic"}, "notes_on_the_results": {"notes": ["It is a half-metal in HSE06: the minority spin has a gap of 2.95 eV, with the Fermi level about 1.2 eV above the gap's lower edge.", "In r²SCAN it is a half-metal too.", "The remaining notes are on the crystal's structure and ground state.", "The Mn ions lie on a symmetry axis and, by a rough count from the net moment, may have their d level partly filled, and no run started from a Jahn–Teller distortion that alternates from ion to ion. So r²SCAN could have missed a gap that needs such a distortion, or an order of the orbitals or charges."]}, "run_times": {"this_property": ["HSE06 single point with band energies (14 atoms, 4×4×4 k-mesh, bands at 3 k-points, spin-polarised): 2.2 min on 16 vCPUs (AMD EPYC).", "HSE06 single point with band energies (14 atoms, 4×4×4 k-mesh, bands at 3 k-points, spin-polarised): 87 s on 32 vCPUs (AMD EPYC).", "PBEsol+U single point, 6 runs (14 atoms, 2×2×2 k-mesh, spin-polarised): 8 to 13 s each on 4 vCPUs (AMD EPYC), summing to 65 s.", "PBEsol+U search for the lowest filling of the orbitals (14 atoms, 2×2×2 k-mesh, spin-polarised, light settings): 3.5 min on 4 vCPUs (AMD EPYC).", "Together these used 1.7 vCPU-hours."]}}